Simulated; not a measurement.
{"formula": "SrPd6As4", "space_group": "P-6m2", "property": "orbital make-up of the electronic states", "method": {"name": "r²SCAN, with Löwdin's projections of the states", "program": "our DFT code", "known_error": "In our tests on 61 crystals, our DFT code and VASP agreed within 0.05 eV on a centre and 1 point on a share nine times in ten, but another choice of orbitals often changes a share by 10 to 60% of itself, and typically moves a centre by 0.1 eV, or by 0.3 for an early metal's d and 0.7 for a metal's p."}, "notes": ["Our DFT code projects the states on free atoms' orbitals, made orthogonal by Löwdin's method, and our own script averages over energy, so counts and shares are approximate.", "A shell's centre is the mean energy of the middle 80% of its filled states, over all its element's atoms, and its marks are the means around their 10% and 90% points. Its count includes its share of the bonds, so a formally empty shell has one too.", "Energies are from the Fermi level, and states are counted down to −12 eV, or −17 for As 4s and As 4p. A shell may have gaps between its marks, so its centre is a mean and needn't be a level. Weight in a distant band can pull a mark far out, and the centre too.", "Densities of states are of both spins, and are converged to about 5%, except beside narrow peaks and in dips. Those at the Fermi level are averaged over about 0.1 eV, so beside a steep edge they take in its tail.", "The rest of the states lies in shells that aren't named, such as most elements' outer s, or in no orbital, as between the atoms. Most metals' empty p shells aren't projected on, so their neighbours' counts and shares take in part of that weight.", "The empty d shell of Sr is projected on for the shares, and not for the counts.", "The d shell of Sr is wide enough to take in part of the neighbours' states, so its weight at the Fermi level can be too high."], "structure": {"cell": {"a": 7.365, "c": 4.047}, "sites": [["Sr", "1a", 0, 0, 0], ["Pd", "3j", 0.5373, 0.4627, 0], ["Pd", "3k", 0.2012, 0.7988, 0.5], ["As", "1c", "1/3", "2/3", 0], ["As", "3k", 0.8113, 0.1887, 0.5]], "relaxed_in": "r²SCAN", "starting_structure": "a calculated one from the Alexandria database"}, "values": {"filled_shells": {"Pd 4d": {"electrons_per_atom": 9.2, "centre_eV": -3.36, "lower_mark_eV": -5.4, "upper_mark_eV": -1.6}, "As 4s": {"electrons_per_atom": 1.7, "centre_eV": -11.63, "lower_mark_eV": -12.8, "upper_mark_eV": -4.9}, "As 4p": {"electrons_per_atom": 3.6, "centre_eV": -4.13, "lower_mark_eV": -6.3, "upper_mark_eV": -0.6}}, "states_at_the_fermi_level_per_eV_per_atom": 0.53, "mean_states_per_eV_per_atom_in_ranges_from_the_fermi_level": {"−1.5 to 0 eV": 0.51, "−0.3 to 0 eV": 0.63, "0 to 0.3 eV": 0.43, "0 to 1.5 eV": 0.45}, "shares_at_the_fermi_level_percent": {"Pd 4d": 42, "As 4p": 39, "As 4s": 6, "Sr 4d": 6, "the rest": 7}, "states_at_the_fermi_level_per_eV_per_atom_of_its_element": {"Sr 4d": 0.34, "Pd 4d": 0.41, "As 4s": 0.087, "As 4p": 0.57}}, "ground_state": {"method": "r²SCAN", "program": "our DFT code", "energy_above_hull_meV_per_atom": 50, "magnetic_order": "none"}, "notes_on_the_results": {"notes": ["Within 1.5 eV of the Fermi level the density of states, per eV and atom and averaged over about 0.1 eV, is highest (0.66) at −0.30 eV. Within 1.5 eV of the Fermi level it is lowest (0.22) at the upper end of that range."]}, "run_times": {"this_property": ["Our DFT code, r²SCAN single point with density of states, 2 runs (11 atoms, 324 k-points, 1,936-point k-mesh for the density of states): 36 s each on 16 vCPUs (AMD EPYC).", "Of these, the runs added for the analysis of the shells (methods run: r²SCAN) used 9.6 vCPU-minutes.", "Of these, the runs added for the analysis of the Fermi level (methods run: r²SCAN) used 9.6 vCPU-minutes.", "A calculation may also rest on runs that weren't added for it."]}}